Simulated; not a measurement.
{"material": "amorphous SiO₂/largely crystalline HfO₂ with an oxide layer of 75% Ca and 25% La", "family": "dipole layers between amorphous silica and largely crystalline hafnia", "design": {"dopant": "La", "codopant": "Ca", "share": 75}, "added_cations_1e14_per_cm2": {"Ca": 5.44, "La": 1.81}, "method": "Learned potentials made this structure. NEP89 quenched the two films, and PET-MAD relaxed them, and then, with every mass set to 25 u, melted the middle of the stack at 5000 K, held it at 3200 K for 4.5 ps, cooled it to 1400 K in 9 ps and then to 100 K, and relaxed it. r²SCAN at 500 eV (PAW, Γ point, dipole correction) then relaxed it for up to 12 steps, towards 0.12 eV/Å. Atoms tagged 0 stayed where the potentials put them, and those tagged 2 moved as one body. The undoped stacks' and crystalline oxides' values were calculated beforehand in the DFT code, with the same PAW files. A threshold shift is the vacuum step of a blank, which is the same stack with a layer of HfO₂, less this stack's.", "check_against_measurements": "This method missed its check: for six elements, differences between mean shifts were 0.32 V off, where 0.25 was allowed and predicting no change gives 0.44. That supports a large change's direction, and not its size. The other quantities are unchecked. No measured shift was compared for Ca.", "limits": "There is no silicon channel, gate metal or fixed charge, and the layer was put at the interface by hand. The potentials have no explicit long-range electrostatics. PET-MAD's energies favour large dipoles more than r²SCAN's do, so it probably exaggerates differences between layers. The slab's free faces can set its gap. The melt's height is fixed by an assumed volume for each oxide, which the added thickness mostly repeats.", "note": "This is one small glass. Its step scatters from glass to glass by 0.6 to 1.2 V, depending on the layer, so only the mean of many is a prediction. A state's shares are as the DFT code divides it among the atoms, and another division would give other shares.", "zero_of_the_shifts": "The blank only adds HfO₂ to HfO₂, which should shift nothing, yet its vacuum step lies 0.26 ± 0.05 V from that of the stack with no layer, for an unknown cause. So the zero of these shifts is unsure by about that much, and those from the blank were mostly more negative than the measured ones.", "threshold_shift_of_all_cells_V": {"mean": -0.811, "standard_error": 0.077, "cells": 128, "mean_from_the_stack_with_no_layer": -0.547}, "r2SCAN": {"vacuum_step_hafnia_less_silica_eV": 0.004, "slab_gap_eV": 3.964, "highest_filled_state_shares": {"O": 0.91, "Si": 0.0, "Hf": 0.04, "Ca": 0.0, "La": 0.04}, "lowest_empty_state_shares": {"O": 0.63, "Si": 0.32, "Hf": 0.01, "Ca": 0.04, "La": 0.0}, "threshold_shift_V": -1.554, "largest_force_left_eV_per_angstrom": 0.101, "dopants": {"Ca": {"effective_coordination_number": 4.45, "oxygen_bond_angstrom": 2.305, "share_of_its_oxygens_on_Si": 0.67, "share_of_its_oxygens_on_Hf": 0.43}, "La": {"effective_coordination_number": 5.34, "oxygen_bond_angstrom": 2.367, "share_of_its_oxygens_on_Si": 0.27, "share_of_its_oxygens_on_Hf": 0.73}}, "Si_O_Si_bridges": 42, "oxygens_on_one_Si": 12, "O_O_bonds": 0}, "structure_from_the_learned_potentials": {"cell_angstrom": [10.5, 10.5, 29.0], "elements": "O O Si O O O O O O O Si O O O Si Si O O Si Si O O Si Si O O Si O Si Si O Si Si Si Si Si O Si Si O Si O Si O O O O O Si O O O O O O Si O O O O O O O Si O O Si O O O O O Hf O O Hf O O O O O Hf Hf Hf O Hf O O O O Hf O O O Hf O O Hf Hf O O O O O O O Hf O O O Hf Hf Hf O O O O O O O O Hf O O O Hf Hf Hf O Hf O Hf O O Hf O O O O Hf Hf Hf O O O Ca O Ca Ca O La O O O O Ca La Ca O O Ca", "tags": "01011101001011010000100101111100011100000000010100001111011111011111100021121221221111222221221111221121121221112112212122112112122221121122122111111111111111111", "positions_angstrom": [[8.918, 8.432, 8.425], [1.696, 9.095, 12.943], [9.775, 1.052, 7.191], [6.703, 9.058, 9.555], [8.443, 8.732, 11.319], [4.095, 10.243, 13.247], [4.837, 8.443, 8.023], [0.06, 6.076, 13.965], [6.283, 1.078, 8.639], [0.777, 1.049, 6.604], [7.712, 6.74, 15.076], [5.702, 6.305, 5.594], [0.671, 10.397, 10.904], [4.949, 6.686, 10.004], [7.134, 6.383, 6.467], [0.585, 10.152, 12.55], [3.78, 4.45, 5.339], [2.109, 9.531, 5.479], [1.842, 8.138, 6.32], [5.511, 2.351, 7.993], [8.714, 6.585, 16.368], [2.535, 3.349, 7.293], [4.111, 5.93, 5.99], [8.31, 5.059, 10.423], [6.579, 3.515, 7.77], [3.552, 8.074, 14.517], [0.527, 1.245, 10.006], [4.1, 5.165, 11.885], [8.302, 8.914, 12.968], [8.063, 8.19, 9.83], [4.159, 5.885, 7.614], [8.142, 3.76, 7.492], [2.794, 3.078, 8.862], [10.225, 2.269, 12.655], [2.7, 4.366, 11.465], [0.092, 5.174, 12.679], [8.94, 2.442, 6.892], [2.239, 0.499, 6.177], [9.228, 8.556, 6.834], [8.087, 7.658, 6.065], [5.133, 6.892, 8.457], [8.111, 5.044, 6.467], [3.501, 2.99, 6.029], [4.367, 2.756, 9.062], [4.866, 2.257, 6.519], [10.351, 2.36, 10.984], [2.849, 6.98, 5.671], [7.179, 4.228, 11.192], [3.508, 9.333, 8.352], [3.264, 0.193, 7.458], [6.653, 6.576, 8.009], [2.259, 8.384, 7.889], [8.0, 6.59, 10.037], [1.616, 5.395, 12.096], [2.736, 2.949, 12.129], [3.288, 8.877, 13.153], [0.204, 7.961, 6.377], [2.489, 4.33, 9.837], [6.181, 0.687, 11.095], [5.924, 6.654, 12.573], [3.64, 7.876, 11.88], [9.722, 9.664, 13.205], [8.663, 4.085, 9.003], [5.823, 10.395, 9.771], [4.174, 10.058, 9.708], [9.637, 5.172, 11.375], [4.693, 6.701, 11.583], [1.892, 1.805, 9.36], [0.067, 3.663, 13.374], [9.102, 10.183, 6.582], [2.8, 1.732, 5.246], [9.939, 0.973, 8.811], [10.38, 7.947, 23.327], [5.14, 9.999, 19.873], [7.052, 10.336, 17.97], [6.879, 2.7, 23.33], [4.413, 4.956, 14.929], [1.632, 3.993, 23.701], [3.379, 1.224, 21.94], [7.011, 4.894, 17.997], [10.378, 9.199, 21.744], [3.38, 2.698, 23.327], [5.164, 1.026, 18.121], [10.362, 9.307, 19.652], [8.624, 10.447, 20.114], [8.383, 6.31, 18.413], [8.63, 1.554, 23.754], [3.379, 6.475, 21.942], [6.881, 6.474, 21.941], [8.628, 9.243, 23.702], [8.63, 5.362, 22.229], [6.603, 7.452, 18.621], [10.38, 6.477, 21.938], [1.628, 1.552, 23.752], [1.655, 1.297, 18.447], [6.342, 7.398, 15.612], [10.424, 0.066, 18.094], [10.417, 3.844, 19.595], [3.38, 7.948, 23.329], [5.129, 1.552, 23.753], [5.217, 0.975, 16.075], [10.3, 5.394, 18.239], [10.379, 1.226, 21.941], [3.234, 10.34, 18.065], [3.317, 4.851, 18.03], [5.13, 6.802, 23.754], [5.786, 4.797, 13.519], [6.879, 9.198, 21.745], [10.379, 3.949, 21.747], [3.613, 7.468, 18.393], [7.052, 9.13, 19.552], [8.671, 1.375, 18.032], [6.881, 7.947, 23.328], [1.651, 10.428, 20.11], [1.666, 5.136, 20.079], [5.125, 3.993, 23.702], [8.626, 3.994, 23.704], [0.782, 1.149, 13.177], [6.88, 1.225, 21.942], [1.698, 2.596, 19.938], [8.632, 6.802, 23.754], [5.129, 0.112, 22.229], [1.337, 7.992, 19.285], [0.164, 2.638, 17.924], [3.379, 3.948, 21.744], [3.488, 3.692, 19.633], [6.796, 3.664, 19.592], [1.628, 0.112, 22.226], [5.144, 4.958, 20.097], [5.129, 5.362, 22.229], [5.129, 9.242, 23.702], [8.628, 0.113, 22.228], [6.879, 3.947, 21.746], [5.542, 2.806, 13.623], [3.221, 9.036, 19.524], [1.628, 9.243, 23.7], [8.786, 1.842, 16.159], [8.559, 5.148, 20.127], [3.38, 9.197, 21.744], [10.38, 2.698, 23.33], [1.849, 6.241, 18.276], [1.629, 5.363, 22.229], [1.628, 6.802, 23.754], [6.761, 2.317, 18.01], [8.904, 7.986, 19.422], [10.184, 4.87, 15.897], [1.565, 6.02, 16.371], [4.37, 1.52, 12.059], [5.344, 9.325, 15.055], [8.32, 7.527, 13.795], [5.147, 6.121, 17.245], [7.147, 9.822, 13.635], [8.678, 1.92, 12.794], [5.052, 2.382, 19.765], [3.348, 2.298, 17.768], [7.844, 2.134, 10.698], [7.288, 1.472, 14.627], [2.366, 6.255, 14.389], [7.414, 5.17, 14.597], [8.697, 2.684, 19.621], [3.936, 2.75, 15.482]]}, "structure_after_r2SCAN": {"cell_angstrom": [10.5, 10.5, 29.0], "elements": "O O Si O O O O O O O Si O O O Si Si O O Si Si O O Si Si O O Si O Si Si O Si Si Si Si Si O Si Si O Si O Si O O O O O Si O O O O O O Si O O O O O O O Si O O Si O O O O O Hf O O Hf O O O O O Hf Hf Hf O Hf O O O O Hf O O O Hf O O Hf Hf O O O O O O O Hf O O O Hf Hf Hf O O O O O O O O Hf O O O Hf Hf Hf O Hf O Hf O O Hf O O O O Hf Hf Hf O O O Ca O Ca Ca O La O O O O Ca La Ca O O Ca", "tags": "01011101001011010000100101111100011100000000010100001111011111011111100021121221221111222221221111221121121221112112212122112112122221121122122111111111111111111", "positions_angstrom": [[8.918, 8.432, 8.425], [1.759, 9.108, 12.924], [9.775, 1.052, 7.191], [6.699, 9.045, 9.567], [8.554, 8.764, 11.242], [4.193, 10.152, 13.277], [4.837, 8.443, 8.023], [0.235, 6.052, 13.916], [6.283, 1.078, 8.639], [0.777, 1.049, 6.604], [8.034, 6.601, 14.894], [5.702, 6.305, 5.594], [0.724, 10.391, 10.865], [4.942, 6.675, 9.991], [7.134, 6.383, 6.467], [0.659, 10.16, 12.516], [3.78, 4.45, 5.339], [2.109, 9.531, 5.479], [1.842, 8.138, 6.32], [5.511, 2.351, 7.993], [9.04, 6.357, 16.164], [2.535, 3.349, 7.293], [4.111, 5.93, 5.99], [8.345, 5.067, 10.414], [6.579, 3.515, 7.77], [3.578, 7.99, 14.525], [0.552, 1.239, 9.981], [4.158, 5.144, 11.855], [8.419, 8.869, 12.892], [8.07, 8.188, 9.815], [4.159, 5.885, 7.614], [8.142, 3.76, 7.492], [2.794, 3.078, 8.862], [10.284, 2.265, 12.6], [2.769, 4.358, 11.385], [0.176, 5.188, 12.613], [8.94, 2.442, 6.892], [2.239, 0.499, 6.177], [9.228, 8.556, 6.834], [8.087, 7.658, 6.065], [5.133, 6.892, 8.457], [8.111, 5.044, 6.467], [3.501, 2.99, 6.029], [4.367, 2.756, 9.062], [4.866, 2.257, 6.519], [10.398, 2.374, 10.937], [2.849, 6.98, 5.671], [7.212, 4.246, 11.216], [3.508, 9.333, 8.352], [3.264, 0.193, 7.458], [6.653, 6.576, 8.009], [2.259, 8.384, 7.889], [8.004, 6.588, 10.033], [1.675, 5.382, 11.983], [2.808, 2.924, 12.001], [3.328, 8.83, 13.185], [0.204, 7.961, 6.377], [2.504, 4.371, 9.767], [6.185, 0.68, 11.086], [6.036, 6.634, 12.48], [3.676, 7.827, 11.91], [9.786, 9.699, 13.163], [8.663, 4.085, 9.003], [5.815, 10.386, 9.771], [4.168, 10.047, 9.708], [9.686, 5.174, 11.331], [4.746, 6.685, 11.575], [1.906, 1.795, 9.319], [0.149, 3.664, 13.291], [9.102, 10.183, 6.582], [2.8, 1.732, 5.246], [9.939, 0.973, 8.811], [10.845, 7.543, 23.027], [5.586, 9.629, 19.591], [7.49, 9.972, 17.655], [7.345, 2.295, 23.029], [4.752, 4.906, 14.757], [2.098, 3.588, 23.401], [3.845, 0.82, 21.639], [7.488, 4.515, 17.698], [10.843, 8.795, 21.443], [3.845, 2.294, 23.027], [5.6, 0.67, 17.928], [10.815, 8.921, 19.347], [9.087, 10.081, 19.812], [8.822, 5.957, 18.185], [9.095, 1.15, 23.453], [3.845, 6.071, 21.641], [7.346, 6.07, 21.641], [9.093, 8.838, 23.401], [9.095, 4.958, 21.928], [7.049, 7.075, 18.434], [10.846, 6.072, 21.637], [2.094, 1.148, 23.451], [2.091, 0.907, 18.202], [6.676, 7.268, 15.45], [10.859, -0.304, 17.795], [10.872, 3.456, 19.304], [3.845, 7.544, 23.028], [5.595, 1.148, 23.453], [5.49, 0.797, 15.9], [10.722, 5.035, 17.978], [10.844, 0.821, 21.64], [3.696, 9.927, 17.761], [3.807, 4.413, 17.653], [5.596, 6.398, 23.453], [6.074, 4.691, 13.293], [7.344, 8.794, 21.444], [10.844, 3.545, 21.447], [4.025, 7.052, 18.113], [7.51, 8.783, 19.266], [9.145, 1.012, 17.728], [7.346, 7.543, 23.028], [2.107, 10.017, 19.812], [2.164, 4.742, 19.742], [5.591, 3.589, 23.402], [9.092, 3.59, 23.403], [0.857, 1.164, 13.116], [7.345, 0.821, 21.641], [2.122, 2.198, 19.7], [9.097, 6.398, 23.453], [5.595, -0.292, 21.928], [1.758, 7.609, 18.89], [0.663, 2.276, 17.64], [3.845, 3.544, 21.443], [3.937, 3.312, 19.344], [7.26, 3.291, 19.298], [2.094, -0.292, 21.926], [5.597, 4.582, 19.773], [5.595, 4.958, 21.929], [5.594, 8.838, 23.401], [9.094, -0.291, 21.928], [7.345, 3.543, 21.445], [5.764, 2.722, 13.526], [3.659, 8.636, 19.219], [2.093, 8.839, 23.399], [9.242, 1.644, 15.902], [9.005, 4.743, 19.846], [3.845, 8.793, 21.444], [10.845, 2.294, 23.029], [2.288, 5.816, 17.948], [2.094, 4.958, 21.929], [2.094, 6.398, 23.453], [7.207, 1.945, 17.711], [9.346, 7.626, 19.167], [10.44, 4.523, 15.664], [1.949, 5.425, 16.079], [4.425, 1.465, 12.169], [5.487, 9.12, 14.994], [8.561, 7.437, 13.606], [5.632, 5.815, 17.02], [7.226, 9.7, 13.563], [8.736, 1.926, 12.735], [5.534, 2.01, 19.532], [3.788, 1.914, 17.663], [7.843, 2.11, 10.711], [7.456, 1.327, 14.636], [2.646, 6.057, 14.184], [7.706, 5.057, 14.351], [9.166, 2.299, 19.306], [4.254, 2.827, 15.603]]}, "run_times": ["melt and quench of 2 cells with the learned potential PET-MAD, 64 runs (161 atoms): 1,942 to 5,912 s each on 4 vCPUs (AMD EPYC, Intel Xeon).", "r²SCAN relaxation, 128 runs (161 atoms): 113 to 760 s each on 16 vCPUs (AMD EPYC, Intel Xeon).", "HSE06 single point, 4 runs (161 atoms): 579 to 783 s each on 16 vCPUs (AMD EPYC, Intel Xeon)."]}